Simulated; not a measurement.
{"fragment": "Al(acac)", "formula": "AlC5H7O2", "abbreviations": {"acac": "acetylacetonate, C5H7O2"}, "face": "CoAl(110)", "about": "Part of a network of reactions for the thermal atomic layer deposition of CoAl on itself. The slab was cut from the crystal at rev-vdW-DF2's lattice (a = 2.839 Å), and is 6.2 Å thick, with its lowest 50% of atoms held and Al and Co outermost. It's the face that NiAl and RhAl have lowest in rev-vdW-DF2, and its surface energy is 5% above that of CoAl's own lowest, (210), at the middle of the film's range of chemical potentials. In rev-vdW-DF2's tests of this slab with Cl, CO and an adatom, a finer k-mesh than the energies' moved an energy of adsorption by up to 0.02 eV (0.8%), a wider cell (where the site was the same) by 0.006 eV (0.3%), and more held layers by 0.04 eV (1.9%), where the percentages are of those energies' mean size. The clean slab has no moment in rev-vdW-DF2, but r²SCAN+rVV10 has a magnetic state that is 41 meV an atom lower, which isn't used.", "method": "Plane-wave PAW DFT. rev-vdW-DF2 made the structures and vibrations, from starts that learned potentials proposed, and r²SCAN+rVV10, optB88-vdW and RPBE are single points on those structures. optB88-vdW is close kin to rev-vdW-DF2, so their agreement shows little, and RPBE has no dispersion, so it binds large fragments too weakly. A star marks what is adsorbed. Each fragment is alone in its cell on a clean face, where a film that grows is crowded and rough. Energies are electronic, with no zero-point energy unless they say so. The slab is Al32Co32, with its lowest 32 atoms held, in a cell of 0.91 nm² by 25 Å, with a dipole correction. Its k-mesh is 2×2 shifted for structures and 3×3 shifted for energies, which are extrapolated from a Gaussian smearing of 0.2 eV. Each energy had a search for lower electronic states. rev-vdW-DF2's also tested for a magnet, and the other methods have spin only where it found one. Free molecules and solids were relaxed in rev-vdW-DF2 too, in cells and meshes of their own, and each method has one cutoff for them and the slab. Atoms count as bonded within 1.22 times the sum of their covalent radii plus 0.1 Å, and hollows of different stacking aren't told apart. Wavenumbers are with the slab held still, so by the reduced mass the stretch of a bond to one of its atoms is too low, by up to about half where that atom is much the lighter.", "search": "The learned potential PET-MAD relaxed 112 starts, which were made by docking it at random sites. It then tried 96 changes to the lowest. Another learned potential relaxed 144 more starts. DFT relaxed 5 of the proposed structures.", "known_errors": ["Against 9 binding energies of H, O and small molecules on Ru, Rh and Ir, derived from measurements, the mean absolute error was 0.33 eV (29% of the mean size) in rev-vdW-DF2, 0.49 (43%) in r²SCAN+rVV10, 0.33 (29%) in optB88-vdW and 0.29 (25%) in RPBE. In rev-vdW-DF2, all of them were too strong. RPBE's error is mostly that of NH₃ and two alkanes, which it binds too weakly or not at all. In rev-vdW-DF2, 7 differences between them of over 0.2 eV (0.61 on average) were 25% off, and 100% had the right sign. So rev-vdW-DF2 missed our pass mark (0.2 eV and 25%, with differences under 50% off and 85% right in sign). Trends between faces are barely tested. No measured case had a halogen, a precursor or a large ligand, or was on Mo or a compound.", "In all 26 whole reactions that were checked against tabulated enthalpies (of metal halides, carbonyls and RuO₄), all four methods put the way from the gaseous precursor to the film too far uphill, by a mean 1.6 to 1.9 eV a molecule (47% to 57% of the mean size). Their spread doesn't show this error, and how it's shared among the steps is unknown.", "A random 75 early fragments were searched again, about three times as hard and from another seed. In rev-vdW-DF2 that found a state over 0.1 eV lower (3% of a mean formation energy) in 6 of them, by at most 0.8 eV. The larger ones among them had had about 50 to 65 starts on PET-MAD, where later ones have 112."], "first_starts_that_became_something_else_on_PET-MAD": {"Al(CH3C(O)CC(CH3)O)* + H*": 3, "AlO(CH3CCC(CH3)O)* + H*": 2, "AlO(CH3CCHC(CH3)O)*": 1}, "formation_energy_eV": {"reaction": "Al(solid) + 5 CH4(g) + 2 H2O(g) → Al(acac)* + 8.5 H2(g)", "rev-vdW-DF2": 2.04, "r²SCAN+rVV10": 2.51, "optB88-vdW": 1.75, "RPBE": 3.67, "range": "1.92 eV, 77% of their mean size (0.76 eV without RPBE)", "signs": "agree"}, "in_rev-vdW-DF2": {"bonded": "Al to 2 Al and 2 Co", "bonds_to_the_slab_Å": {"Al1–Co(s)": [2.34, 2.43], "Al1–Al(s)": [2.8, 2.81]}, "own_bonds_Å": {"C2–C6": 1.49, "Al1–O7": 1.84, "C6–O7": 1.3, "C6–C8": 1.4, "C8–C10": 1.4, "C10–C11": 1.49, "Al1–O15": 1.84, "C10–O15": 1.3}, "bader_charge_e": 0.94, "bader_charges_e": {"Al1": 1.89, "C2": 0.01, "C6": 0.73, "O7": -1.31, "C8": -0.05, "C10": 0.73, "C11": 0.02, "O15": -1.31}, "work_function_eV": {"clean": 5.0, "with_it": 3.42}, "d_band_centre_of_the_bonded_atoms_when_clean_eV": -0.72, "largest_move_of_a_slab_atom_Å": 0.11, "wavenumbers_cm-1": "25 37 44 74 102 120 130 151 154 169 197 264 364 388 410 528 534 596 642 686 783 934 938 1002 1007 1014 1018 1169 1284 1340 1346 1358 1412 1414 1427 1429 1520 1522 2933 2933 2997 2998 3053 3054 3119", "structure_Å": "Al1 0.00 0.00 1.79; C2 -3.05 0.19 4.50; H3 -3.35 -0.41 5.37; H4 -3.05 1.26 4.76; H5 -3.80 0.07 3.70; C6 -1.72 -0.20 3.96; O7 -1.27 0.55 3.01; C8 -1.02 -1.31 4.44; H9 -1.47 -1.91 5.24; C10 0.27 -1.66 3.99; C11 1.02 -2.82 4.57; H12 1.12 -3.59 3.79; H13 2.04 -2.50 4.83; H14 0.52 -3.25 5.45; O15 0.88 -1.03 3.04; Al(s) 1.67 -1.25 -0.09; Al(s) -1.72 1.15 -0.09; Co(s) -0.83 -1.18 -0.16; Co(s) 0.77 1.08 -0.13"}, "run_times": ["a search for a fragment's poses with the learned potential PET-MAD (79 atoms): 755 s on 16 vCPUs (AMD EPYC).", "relaxations with a learned potential, and not DFT (79 atoms): 38 s on one shared H100.", "rev-vdW-DF2 relaxation of a slab, 6 runs (64 to 79 atoms): 17 to 290 s each on 16 vCPUs (AMD EPYC).", "rev-vdW-DF2 single point on a slab, with a search for lower electronic states, 3 runs (64 to 79 atoms): 11 to 419 s each on 16 vCPUs (AMD EPYC).", "r²SCAN+rVV10 single point on a slab, with a search for lower electronic states, 2 runs (64 to 79 atoms): 66 to 90 s each on 16 vCPUs (AMD EPYC).", "optB88-vdW single point on a slab, with a search for lower electronic states, 2 runs (64 to 79 atoms): 23 to 49 s each on 16 vCPUs (AMD EPYC).", "RPBE single point on a slab, with a search for lower electronic states, 2 runs (64 to 79 atoms): 18 to 29 s each on 16 vCPUs (AMD EPYC).", "rev-vdW-DF2 force constants of an adsorbate by finite differences in the DFT code, 3 runs (79 atoms): 299 to 394 s each on 16 vCPUs (AMD EPYC)."]}